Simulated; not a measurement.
{"material": "amorphous Ti₅₃Ga₃₀Si₁₇ oxide", "family": "optical oxide films and glasses", "design": {"base": "Ti", "second": "Si", "second_percent": 17, "third": "Ga", "third_percent": 30, "fourth": null, "fourth_percent": 0}, "nominal_atomic_percent": {"Ga": 10.53, "O": 64.91, "Si": 5.96, "Ti": 18.6}, "method": "One cell of this glass, which learned potentials quenched from the melt and DFT then relaxed. One cell's values scatter about the glass's. Springs kept the hot anions from pairing. So fast a quench leaves more disorder than a real glass has, and the composition may really crystallise or unmix. VASP then calculated the cells in r²SCAN+rVV10 at one k-point, without spin. A learned potential proposes how the ions follow a strain or a field, and directions in which it slides are pinned. That can leave one cell's modulus a fifth too high. The moduli are Voigt's averages, an upper bound. Neighbours are counted within 1.32 times the cation's usual distance to its three nearest anions, and their means are over the cations. The mean bond length averages each kind of bond's median. The formation energy is from the elements' crystals and molecules, with no correction. The electrons' responses are plain r²SCAN's. The spectrum is of independent electrons on a finer mesh, with the empty bands raised by HSE06's shift. Tauc's line is fitted where α is 30,000 to 200,000 per cm, and no gap is given where it ends well below the cells' lowest transitions. The index is at 633 nm, from ε∞ in a finite field, with that spectrum's dispersion.", "check_against_measurements": {"summary": "Against measurements on dense films and bulk glasses of oxides and oxynitrides, this method's mean error, and its root-mean-square error in a change, were: density 1% low and 5% (45 cases); Young's modulus 18% low and 21% (29 cases); index 1% high and 3% (34 cases); dielectric constant κ 3% low and 37% (76 cases); Tauc gap 13% low and 23% (31 cases, and 1 with no value). Over amorphous materials of all sorts, they were 1% high and 2% for 50 bond lengths, and 1% high and 13% for 53 coordination numbers. No formation energy or thermal conductivity was compared.", "properties": {"density": {"bar": "met", "least_change_taken_as_resolved": "12%"}, "Young's modulus": {"bar": "missed, with an error in a change of 21% (23% among films), against a bar of 11% and 64% for predicting no change", "least_change_taken_as_resolved": "26%"}, "refractive index": {"bar": "missed, with an error in a change of 4.1% among films, against a bar of 3.5% and 19% for predicting no change", "least_change_taken_as_resolved": "7%"}, "dielectric constant κ": {"bar": "missed, with an error in a change of 37% (45% among films), against a bar of 15% and 90% for predicting no change", "least_change_taken_as_resolved": "57%"}, "Tauc gap": {"bar": "missed, with an error in a change of 23%, against a bar of 9% and 39% for predicting no change", "least_change_taken_as_resolved": "26%"}, "mean bond length": {"bar": "missed, with an error in a change of 2.7% among films, against a bar of 2% and 22% for predicting no change", "least_change_taken_as_resolved": "4%"}, "mean coordination number": {"bar": "missed, with an error in a change of 13% (15% among films), against a bar of 10% and 69% for predicting no change", "least_change_taken_as_resolved": "17%"}}}, "atoms_in_the_cell": {"Ga": 10, "O": 63, "Si": 6, "Ti": 18}, "density_g_per_cm3": 3.742, "youngs_modulus_gpa": 90.423, "mean_coordination": 4.765, "mean_bond_length_angstrom": 1.859, "formation_energy_ev_per_atom": -2.878, "static_dielectric_constant": 13.527, "refractive_index": 2.007, "tauc_gap_ev": 4.272, "bulk_modulus_gpa": 67.802, "shear_modulus_gpa": 35.384, "electronic_dielectric_constant": 3.865, "hse06_gap_between_levels_at_gamma_ev": 3.999, "failures": [], "structure_from_the_learned_potential": {"cubic_cell_side_angstrom": 10.673, "positions_angstrom": {"Ga": [[1.085, 2.758, 0.76], [10.603, 5.454, 1.585], [5.181, 8.011, 8.278], [5.295, 5.81, 6.319], [3.247, 6.242, 9.566], [1.02, 10.509, 6.34], [3.014, 9.618, 9.225], [9.099, 8.391, 1.383], [7.404, 2.059, 9.948], [8.54, 0.498, 7.273]], "O": [[6.685, 0.532, 6.842], [4.691, 7.341, 1.74], [6.62, 5.6, 10.41], [5.352, 2.317, 2.324], [0.775, 4.585, 4.654], [4.171, 4.501, 2.604], [8.701, 7.869, 5.414], [0.248, 3.552, 2.209], [10.154, 2.292, 4.294], [0.218, 1.341, 0.02], [6.255, 8.442, 9.744], [9.413, 5.831, 3.238], [4.038, 9.515, 0.056], [2.298, 3.163, 8.487], [8.991, 0.029, 5.482], [3.598, 8.567, 4.008], [2.852, 2.348, 0.831], [9.323, 9.493, 10.536], [4.405, 2.971, 4.974], [10.628, 7.407, 0.973], [1.194, 9.227, 10.018], [0.763, 4.349, 10.546], [1.641, 9.159, 1.963], [8.483, 2.398, 6.534], [8.184, 9.169, 8.007], [6.247, 0.61, 9.401], [1.798, 5.918, 8.48], [4.43, 1.738, 7.823], [10.16, 3.937, 7.847], [6.001, 5.382, 4.61], [3.294, 7.896, 8.535], [7.391, 3.259, 4.081], [8.674, 0.786, 9.183], [7.59, 7.402, 1.305], [5.145, 10.097, 2.404], [6.199, 7.426, 6.854], [9.114, 9.202, 2.984], [8.785, 5.09, 5.593], [2.488, 7.196, 0.324], [0.409, 6.567, 6.554], [3.641, 4.978, 0.243], [7.696, 3.553, 8.985], [1.671, 5.817, 2.299], [6.348, 4.539, 7.201], [1.867, 8.937, 6.66], [7.008, 10.014, 0.899], [0.765, 7.593, 4.214], [2.209, 0.546, 8.871], [4.621, 9.843, 7.938], [5.403, 3.102, 10.163], [2.218, 1.436, 6.476], [2.063, 2.43, 3.683], [6.291, 9.006, 4.45], [6.979, 5.006, 2.268], [9.068, 5.239, 0.618], [1.44, 10.584, 4.551], [7.482, 0.644, 3.617], [10.488, 0.207, 7.66], [8.476, 6.101, 7.988], [3.538, 6.37, 6.167], [7.67, 1.883, 1.038], [4.342, 0.262, 4.688], [4.818, 5.966, 8.608]], "Si": [[0.668, 3.254, 3.759], [1.321, 8.256, 0.668], [7.622, 5.797, 0.987], [2.822, 1.749, 7.989], [5.52, 0.525, 7.913], [4.87, 9.577, 3.935]], "Ti": [[6.632, 0.868, 2.062], [2.129, 7.17, 6.949], [7.831, 5.089, 3.958], [5.38, 8.8, 0.921], [3.341, 6.035, 1.79], [1.808, 8.958, 3.776], [8.061, 7.581, 7.098], [8.514, 1.856, 4.807], [4.298, 3.3, 0.986], [3.172, 1.604, 4.843], [7.583, 9.797, 9.792], [8.119, 9.412, 4.41], [0.932, 4.346, 8.762], [10.57, 0.039, 9.606], [8.43, 4.301, 7.341], [6.011, 4.541, 9.131], [5.431, 3.723, 3.72], [10.492, 6.134, 4.92]]}}, "structure_relaxed_by_dft": {"cubic_cell_side_angstrom": 10.667, "positions_angstrom": {"Ga": [[1.097, 2.719, 0.738], [10.571, 5.385, 1.517], [5.314, 8.294, 8.194], [5.241, 5.69, 6.437], [3.346, 6.112, 9.465], [1.077, 10.504, 6.422], [2.854, 9.503, 8.943], [9.098, 8.315, 1.403], [7.422, 2.048, 10.009], [8.53, 0.517, 7.287]], "O": [[6.681, 0.662, 6.85], [4.567, 7.466, 1.723], [6.523, 5.601, 10.371], [5.374, 2.398, 2.382], [0.877, 4.5, 4.671], [4.154, 4.561, 2.583], [8.588, 7.861, 5.399], [0.325, 3.493, 2.235], [10.192, 2.225, 4.304], [0.213, 1.294, 0.052], [6.215, 8.474, 9.787], [9.463, 5.828, 3.231], [3.884, 9.542, 10.546], [2.283, 3.212, 8.537], [8.91, 0.01, 5.489], [3.484, 8.728, 4.046], [2.876, 2.344, 0.83], [9.29, 9.487, 10.582], [4.514, 3.232, 5.045], [10.586, 7.313, 0.872], [1.115, 9.116, 9.862], [0.736, 4.353, 10.569], [1.547, 9.133, 1.812], [8.555, 2.4, 6.525], [8.092, 9.157, 8.025], [6.226, 0.618, 9.403], [1.791, 5.977, 8.441], [4.414, 1.847, 7.838], [10.229, 3.878, 7.834], [6.074, 5.457, 4.683], [3.587, 7.726, 8.517], [7.459, 3.318, 4.1], [8.657, 0.757, 9.221], [7.58, 7.352, 1.299], [5.009, 10.211, 2.392], [6.21, 7.297, 6.973], [9.081, 9.171, 2.991], [8.91, 5.084, 5.575], [2.457, 7.114, 0.206], [0.475, 6.657, 6.478], [3.699, 4.964, 0.228], [7.771, 3.503, 8.991], [1.65, 5.81, 2.254], [6.55, 4.492, 7.163], [1.994, 9.057, 7.137], [6.912, 10.031, 0.929], [0.832, 7.517, 4.133], [2.194, 0.592, 8.916], [4.593, 9.954, 7.808], [5.509, 3.027, 10.257], [2.24, 1.467, 6.491], [2.138, 2.326, 3.762], [6.2, 9.057, 4.435], [6.889, 5.01, 2.317], [8.961, 5.108, 0.658], [1.143, 10.361, 4.63], [7.443, 0.661, 3.639], [10.455, 0.195, 7.685], [8.61, 6.091, 7.966], [3.509, 6.37, 6.078], [7.709, 1.875, 1.108], [4.376, 0.395, 4.744], [4.609, 5.296, 8.335]], "Si": [[0.735, 3.157, 3.776], [1.283, 8.174, 0.539], [7.533, 5.753, 0.989], [2.793, 1.79, 8.034], [5.511, 0.635, 7.915], [4.79, 9.683, 3.936]], "Ti": [[6.599, 0.902, 2.093], [2.17, 7.159, 6.938], [7.89, 5.144, 4.027], [5.18, 8.939, 0.86], [3.3, 6.079, 1.735], [1.697, 8.973, 3.643], [8.081, 7.557, 7.117], [8.522, 1.857, 4.8], [4.314, 3.304, 1.003], [3.372, 1.842, 4.975], [7.573, 9.803, 9.856], [8.054, 9.408, 4.402], [0.924, 4.396, 8.771], [10.553, 0.007, 9.611], [8.471, 4.279, 7.338], [6.05, 4.42, 9.114], [5.501, 3.909, 3.646], [10.598, 6.053, 4.85]]}}, "run_times": ["melt and quench on the learned potential PET-MAD-S 1.6, 6 runs (97 to 102 atoms): 7,853 to 9,156 s each on 4 vCPUs (AMD EPYC).", "r²SCAN+rVV10 relaxation in VASP, 6 runs (97 to 102 atoms): 1,297 to 14,133 s each on 16 vCPUs (AMD EPYC, Intel Xeon).", "r²SCAN response to a field in VASP, 4 runs (97 atoms): 868 to 3,243 s each on 16 vCPUs (AMD EPYC, Intel Xeon).", "r²SCAN+rVV10 force constants in VASP, 4 runs (97 atoms): 942 to 3,166 s each on 16 vCPUs (AMD EPYC, Intel Xeon).", "r²SCAN+rVV10 elastic constants in VASP, 6 runs (97 to 102 atoms): 1,607 to 4,580 s each on 16 vCPUs (AMD EPYC, Intel Xeon).", "HSE06 levels in VASP, 4 runs (97 atoms): 198 to 280 s each on 16 vCPUs (AMD EPYC, Intel Xeon).", "r²SCAN optical spectrum in VASP, 4 runs (97 atoms): 599 to 902 s each on 16 vCPUs (AMD EPYC)."]}